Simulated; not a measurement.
{"formula": "C10H10N2S6Zn", "space_group": "C2/c", "property": "relaxed structure and formation energy", "method": {"name": "r²SCAN+rVV10", "program": "dft", "known_error": "On molecular and organic crystals with hydrogen in our tests, none with a Hubbard U, it put 14 formation energies 0.1 eV per atom below their measured enthalpies, and made volumes 5% too small, on average. Its competing phases and elements may have used any of our builds. Put on one zero, their energies agreed within 0.13 meV per atom in nine of ten, but about one magnetic run in fifty ended in another state."}, "notes": ["The hull is built from a list of measured and predicted phases of these elements, in the same method. Most of those were relaxed by a learned potential and then loosely by DFT, which in a few left the potential's cell as it was.", "The formation energy leaves out zero-point energy, which matters with so much hydrogen.", "The cohesive energy is relative to free atoms, and not to free molecules.", "An organic compound can lie far above the hull and still keep, since its bonds change only over high barriers.", "The groups are judged by their atoms' distances, and leave out bonds to metals.", "A label such as H1 counts that element's sites, in the structure's order.", "Our list of phases has no other structure of this formula, so none was compared.", "In a crystal of molecules, the gap in r²SCAN+rVV10 was typically 35 to 45% narrower than by G₀W₀ in our tests."], "structure": {"cell": {"a": 13.258, "b": 8.854, "c": 14.413, "beta": 112.42}, "sites": [["N", "8f", 0.0204, 0.0766, 0.3672], ["H", "8f", 0.0563, 0.3547, 0.5836], ["H", "8f", 0.1248, 0.3258, 0.0598], ["H", "8f", 0.1416, 0.1428, 0.1941], ["H", "8f", 0.1827, 0.0216, 0.4393], ["H", "8f", 0.2128, 0.1973, 0.5829], ["Zn", "4e", 0, 0.9321, 0.25], ["C", "8f", 0.0464, 0.2776, 0.5223], ["C", "8f", 0.0541, 0.2614, 0.0563], ["C", "8f", 0.064, 0.1592, 0.132], ["C", "8f", 0.1175, 0.0922, 0.4432], ["C", "8f", 0.1335, 0.1907, 0.5221], ["S", "8f", 0.0841, 0.4581, 0.2666], ["S", "8f", 0.1554, 0.3719, 0.8667], ["S", "8f", 0.1632, 0.1862, 0.784]], "relaxed_in": "r²SCAN+rVV10", "before_relaxation": {"source": "a measured one from the Crystallography Open Database", "space_group": "C2/c", "cell": {"a": 13.608, "b": 8.998, "c": 14.848, "beta": 114.96}, "sites": [["N", "8f", 0.0206, 0.0821, 0.3658], ["H", "8f", 0.058, 0.3363, 0.5751], ["H", "8f", 0.1103, 0.3165, 0.0625], ["H", "8f", 0.129, 0.157, 0.1893], ["H", "8f", 0.1751, 0.0361, 0.4458], ["H", "8f", 0.2005, 0.1879, 0.579], ["Zn", "4e", 0, 0.94, 0.25], ["C", "8f", 0.0486, 0.2698, 0.5219], ["C", "8f", 0.0506, 0.2589, 0.059], ["C", "8f", 0.0604, 0.1643, 0.1341], ["C", "8f", 0.1158, 0.0934, 0.4444], ["C", "8f", 0.1319, 0.1844, 0.5236], ["S", "8f", 0.0819, 0.4772, 0.2671], ["S", "8f", 0.1531, 0.3583, 0.8678], ["S", "8f", 0.1618, 0.1769, 0.7882]]}}, "values": {"formation_energy_eV_per_atom": -0.057, "energy_above_hull_meV_per_atom": 187, "cohesive_energy_eV_per_atom": 4.55, "band_gap_eV": 2.46, "gap_is_direct": false, "least_direct_gap_eV": 2.5, "density_g_per_cm3": 1.77, "volume_Å3_per_atom": 13.48, "magnetic_order": "none", "covalent_groups_of_non_metals_per_formula_unit": {"C5H5N": 2, "S6": 1}, "dimensions_of_bonding": 0, "is_polar": false, "nearest_neighbours_Å": {"H–C": 1.08, "N–C": 1.34, "N–Zn": 2.05, "S–S": 2.05}, "neighbours": {"N": "2 C at 1.34 Å (119° apart) and 1 Zn at 2.05 Å", "H1, H2, H3, H4 and H5": "1 C at 1.08 to 1.09 Å", "Zn": "2 N at 2.05 Å (103° apart) and 2 S at 2.28 Å [ZnN₂S₂ tetrahedron, angles 103 to 125°]", "C1, C2 and C5": "1 H at 1.08 Å and 2 C at 1.38 to 1.39 Å (C–C–C 119°)", "C3 and C4": "1 H at 1.08 to 1.09 Å, 1 N at 1.34 Å and 1 C at 1.38 Å (N–C–C 122°)", "S1 and S2": "2 S at 2.05 to 2.09 Å (107 to 109° apart)", "S3": "1 S at 2.06 Å and 1 Zn at 2.28 Å (S–S–Zn 104°)"}, "lowest_mixture_of_other_formulas": [{"formula": "(NH4)2S5", "space_group": "P2_1/c", "share_of_atoms": 0.517, "formation_energy_eV_per_atom": -0.3, "structure_is_from": "the Materials Project"}, {"formula": "C", "share_of_atoms": 0.328}, {"formula": "CH4", "space_group": "I-43m", "share_of_atoms": 0.086, "formation_energy_eV_per_atom": -0.258, "structure_is_from": "the Materials Project"}, {"formula": "ZnS", "space_group": "F-43m", "share_of_atoms": 0.069, "formation_energy_eV_per_atom": -0.973, "structure_is_from": "the Materials Project"}], "energy_above_that_mixture_meV_per_atom": 187}, "measured": ["Measured at 296 K: a = 13.608 Å, b = 8.998 Å, c = 14.848 Å and β = 114.96° (Li et al., Acta Crystallographica C, 1994; COD 2009581). The relaxed volume is 5.1% smaller. In the measured cell, the relaxed fractional coordinates put every atom but H within 0.18 Å of its measured place, and every H within 0.24 Å. A measured place of H is often rough, above all where it was found with X-rays, which hardly see H and put it too near the atom that it is bonded to."], "notes_on_the_results": {"notes": ["DFT reaches this structure both by itself and after a learned potential has taken the relaxation's first steps. No distortion of lower symmetry was looked for, except any that an order of spins or orbitals brings, so the crystal may be unstable against one.", "Its volume ends 5% smaller than in the measured structure from which it began. The calculation leaves out thermal and zero-point expansion.", "The strongest bonds, judged by their lengths, form separate ZnC₁₀N₂H₁₀S₆ groups, and the shortest contact between those is H–S at 2.86 Å. Between atoms other than H it is C–S at 3.23 Å.", "The formation energy is relative to N₂ molecules, H₂ molecules, hcp Zn, graphite and orthorhombic S₈.", "No moments survive from a start with parallel spins.", "The band gap is indirect, from the zone-boundary point k = (1, 0, 0) to the zone-boundary point k = (0.5, 0.5, 0). The least direct gap lies at the zone-boundary point k = (0.5, 0.5, 0). Here k is in the reciprocal axes of the conventional cell."]}, "run_times": {"relaxation_and_ground_state": ["The learned potential PET-MAD, first guess at the structure, which DFT may not use (58 atoms): 30 s on 4 vCPUs (Intel Xeon).", "r²SCAN+rVV10 single point, 2 runs (58 atoms, 15 k-points, spin-polarised): 8 to 25 s each on 16 vCPUs.", "r²SCAN+rVV10 relaxation, 4 runs (58 atoms): from 7 s (15 k-points, 2 steps) to 23 s (15 k-points, 13 steps) on 16 vCPUs (AMD EPYC), summing to 57 s.", "r²SCAN+rVV10 single point with band energies, 2 runs (58 atoms, 15 k-points): 15 s (bands at 53 k-points) and 17 s (bands at 28 k-points) on 16 vCPUs (AMD EPYC).", "Together these used 35 vCPU-minutes."]}}